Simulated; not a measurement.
{"formula": "Rb2CaCdAs2", "space_group": "P-4m2", "property": "relaxed structure and formation energy", "method": {"name": "r²SCAN+rVV10", "program": "dft"}, "notes": ["A learned potential took the relaxation's first steps, and DFT finished it. No distortion of lower symmetry was looked for, except any that an order of spins or orbitals brings, so the crystal may be unstable against one.", "The hull is built from a list of measured and predicted phases of these elements, in the same method. Most of those were relaxed by a learned potential and then loosely by DFT, which in a few left the potential's cell as it was.", "The formation energy is relative to bcc Rb, fcc Ca, hcp Cd and grey As.", "Our list of phases has no other structure of this formula, so none was compared."], "caution": "Some of these results are doubtful; see the notes after them.", "structure": {"cell": {"a": 4.782, "c": 8.101}, "sites": [["Rb", "2g", 0, 0.5, 0.3605], ["Ca", "1a", 0, 0, 0], ["Cd", "1b", 0.5, 0.5, 0], ["As", "2g", 0, 0.5, 0.8036]], "relaxed_in": "r²SCAN+rVV10", "before_relaxation": {"source": "a calculated one from the Open Quantum Materials Database", "space_group": "P-4m2", "cell": {"a": 4.831, "c": 8.238}, "sites": [["Rb", "2g", 0, 0.5, 0.3603], ["Ca", "1a", 0, 0, 0], ["Cd", "1b", 0.5, 0.5, 0], ["As", "2g", 0, 0.5, 0.803]]}}, "values": {"formation_energy_eV_per_atom": -0.838, "energy_above_hull_meV_per_atom": 0, "cohesive_energy_eV_per_atom": 2.73, "band_gap_eV": 1.0, "gap_is_direct": false, "least_direct_gap_eV": 1.07, "density_g_per_cm3": 4.24, "volume_Å3_per_atom": 30.88, "magnetic_order": "none", "dimensions_of_bonding": 3, "is_polar": false, "nearest_neighbours_Å": {"Ca–As": 2.87, "Cd–As": 2.87, "Rb–As": 3.59}, "neighbours": {"Rb": "5 As (1 at 3.59 and 4 at 3.63 Å) [RbAs₅ square pyramid]", "Ca": "4 As at 2.87 Å and 4 Cd at 3.38 Å [CaAs₄ tetrahedron]", "Cd": "4 As at 2.87 Å and 4 Ca at 3.38 Å [CdAs₄ tetrahedron]", "As": "2 Ca at 2.87 Å, 2 Cd at 2.87 Å and 5 Rb (1 at 3.59 and 4 at 3.63 Å)"}, "shortest_distances_of_other_pairs_Å": {"Rb–Ca": 3.77, "Rb–Cd": 3.77}, "lowest_mixture_of_other_formulas": [{"formula": "RbCaAs", "space_group": "P4/nmm", "share_of_atoms": 0.5, "formation_energy_eV_per_atom": -1.045, "structure_is_from": "the Materials Project"}, {"formula": "RbCdAs", "space_group": "P4/nmm", "share_of_atoms": 0.5, "formation_energy_eV_per_atom": -0.542, "structure_is_by_analogy": true}], "energy_above_that_mixture_meV_per_atom": -44}, "notes_on_the_results": {"notes": ["Through its 4 As, Ca shares edges with 4 Cd, and corners with 4 Ca (Ca–As–Ca 113°). Through its 4 As, Cd shares edges with 4 Ca, and corners with 4 Cd (Cd–As–Cd 113°). That count leaves out Rb.", "The relaxed crystal is itself among the listed phases, one from OQMD.", "No moments survive from a start with parallel spins.", "The band gap is indirect, from Z to Γ. The least direct gap lies at Γ.", "At its size, the gap in r²SCAN+rVV10 is typically 20 to 40% too narrow, by our tests, and can be under half the real one."], "on_the_method": {"known_error": "On compounds with a large volume per atom in our tests, it missed measured formation enthalpies by 0.06 eV per atom and volumes by 1.7% on average. Its competing phases and elements may have used any of our builds. Put on one zero, their energies agreed within 0.13 meV per atom in nine of ten, but about one magnetic run in fifty ended in another state."}}, "run_times": {"relaxation_and_ground_state": ["The learned potential PET-MAD, first guess at the structure, which DFT may not use (6 atoms): 12 s on 4 vCPUs (AMD EPYC).", "r²SCAN+rVV10 single point, 2 runs (6 atoms): 16 s (192 k-points) and 17 s (75 k-points, spin-polarised) on 4 vCPUs (Intel Xeon).", "r²SCAN+rVV10 relaxation (6 atoms, 100 k-points, 6 steps): 26 s on 4 vCPUs (Intel Xeon).", "r²SCAN+rVV10 single point with band energies, 2 runs (6 atoms, 75 k-points): 16 s (bands at 12 k-points) and 29 s (bands at 59 k-points) on 4 vCPUs (Intel Xeon).", "Together these used 7.7 vCPU-minutes."]}}